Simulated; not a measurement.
{"formula": "V6Ga5", "space_group": "P6_3/mmc", "property": "orbital make-up of the electronic states", "method": {"name": "r²SCAN, with Löwdin's projections of the states", "program": "our DFT code", "known_error": "In our tests on 61 crystals, our DFT code and VASP agreed within 0.05 eV on a centre and 1 point on a share nine times in ten, but another choice of orbitals often changes a share by 10 to 60% of itself, and typically moves a centre by 0.1 eV, or by 0.3 for an early metal's d and 0.7 for a metal's p."}, "notes": ["Our DFT code projects the states on free atoms' orbitals, made orthogonal by Löwdin's method, and our own script averages over energy, so counts and shares are approximate.", "A shell's centre is the mean energy of the middle 80% of its filled states, over all its element's atoms, and its marks are the means around their 10% and 90% points. Its count includes its share of the bonds, so a formally empty shell has one too.", "Energies are from the Fermi level, and states are counted down to −17 eV. A shell may have gaps between its marks, so its centre is a mean and needn't be a level. Weight in a distant band can pull a mark far out, and the centre too.", "Densities of states are of both spins, and are converged to about 5%, except beside narrow peaks and in dips. Those at the Fermi level are averaged over about 0.1 eV, so beside a steep edge they take in its tail.", "The rest of the states lies in shells that aren't named, such as most elements' outer s, or in no orbital, as between the atoms. Most metals' empty p shells aren't projected on, so their neighbours' counts and shares take in part of that weight.", "The remaining notes are on the crystal's structure and ground state.", "r²SCAN can give a metal moments that are too large, or that the real one lacks, and can choose the wrong order."], "caution": "The crystal's structure or ground state is in some doubt; see the notes after the results.", "structure": {"cell": {"a": 8.443, "c": 5.105}, "sites": [["V", "6g", 0.5, 0, 0], ["V", "6h", 0.1565, 0.313, 0.25], ["Ga", "2a", 0, 0, 0], ["Ga", "2c", "1/3", "2/3", 0.25], ["Ga", "6h", 0.7964, 0.5928, 0.25]], "relaxed_in": "r²SCAN", "starting_structure": "a calculated one from the Materials Project"}, "values": {"filled_shells": {"V 3d": {"electrons_per_atom": 3.9, "centre_eV": -1.51, "lower_mark_eV": -4.0, "upper_mark_eV": -0.4}, "Ga 4s": {"electrons_per_atom": 1.2, "centre_eV": -6.61, "lower_mark_eV": -9.1, "upper_mark_eV": -3.2}, "Ga 4p": {"electrons_per_atom": 2.4, "centre_eV": -2.93, "lower_mark_eV": -7.2, "upper_mark_eV": -0.9}}, "states_at_the_fermi_level_per_eV_per_atom": 0.52, "mean_states_per_eV_per_atom_in_ranges_from_the_fermi_level": {"−1.5 to 0 eV": 0.99, "−0.3 to 0 eV": 0.71, "0 to 0.3 eV": 0.39, "0 to 1.5 eV": 0.87}, "shares_at_the_fermi_level_percent": {"V 3d": 86, "Ga 4p": 10, "Ga 4s": 1, "the rest": 3}, "states_at_the_fermi_level_per_eV_per_atom_of_its_element": {"V 3d": 0.83, "Ga 4s": 0.007, "Ga 4p": 0.12}}, "ground_state": {"method": "r²SCAN", "program": "our DFT code", "energy_above_hull_meV_per_atom": 32, "magnetic_order": "ferrimagnetic", "kind_of_order_is_decided_in_this_method": false}, "notes_on_the_results": {"notes": ["Within 1.5 eV of the Fermi level the density of states, per eV and atom and averaged over about 0.1 eV, is highest (1.40) at +1.40 eV. Within 1.5 eV of the Fermi level it is lowest (0.32) at +0.20 eV.", "The remaining notes are on the crystal's structure and ground state.", "The magnetic order is undecided, since the lowest states are too close to rank with confidence.", "In its magnetic order, a distortion shifts atoms by up to 0.01 Å, which is averaged out in the structure that is given."]}, "run_times": {"this_property": ["Our DFT code, r²SCAN single point with density of states (22 atoms, 175 k-points, 1,053-point k-mesh for the density of states, spin-polarised): 3.0 min on 16 vCPUs (AMD EPYC)."]}}